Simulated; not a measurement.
{"formula": "CuVO3", "space_group": "Im-3", "property": "surface energy and work function", "of": {"face": "(1 1 1)", "terminations": ["Cu2O2 (out of Cu4O6), with 3 O at 0.49 Å beneath it as cut", "Cu2O4 (out of Cu4O6), with 3 O at 0.49 Å beneath it as cut"]}, "method": {"name": "r²SCAN on a slab", "program": "dft", "known_error": "In our r²SCAN tests on four faces of Fe and Ni, work functions were 0.25 to 1.0 eV too low, and Fe's mean surface energy matched measurement; other magnets' are untested."}, "notes": ["The slab was started in the crystal's magnetic order, and no other was tried at the face.", "The surface stress is rough: in our test on one face of a metal, it went from 0.8 to 1.9 N/m with the mesh and the thickness.", "The moments are sizes, for each element's outermost atoms, however deep those lie. Each is within a sphere whose radius is about 0.4 of its atom's shortest bond, so a change in that bond at the face changes the value by that alone.", "The cut isn't flat, but goes round some atoms.", "The cut breaks 13.3 Cu–O (1.95 to 2.56 Å) and 13.3 V–O (1.90 Å) bonds per nm², besides 10.0 Cu–O (2.69 Å) contacts, for the two new faces together.", "The slab's two sides differ, so its energy and stress are their means, and any pair of numbers is in the order of the terminations.", "The slab is bare and stoichiometric. A learned potential (PET-OMat) chose its cut and starting positions, from which r²SCAN relaxed it, with its middle held. A reconstruction may have been missed, and no other thickness was tried.", "The remaining notes are on the crystal's structure and ground state.", "A real form can lie above another if it is made at high pressure or temperature. DFT can also misrank two forms, as r²SCAN puts rutile above anatase, and hcp Co above bcc.", "r²SCAN binds monovalent Cu in oxides too weakly against divalent Cu and the metal, by about 0.1 eV for each Cu atom in our test against measurement. So it makes Cu₂O unstable against CuO and Cu, though the real one is stable.", "Without a U, r²SCAN can turn an insulating oxide or halide with moments into a metal.", "r²SCAN can give a metal moments that are too large, or that the real one lacks, and can choose the wrong order."], "caution": "Some of these results are doubtful; see the notes after them.", "structure": {"cell": {"a": 7.217}, "sites": [["Cu", "2a", 0, 0, 0], ["Cu", "6b", 0, 0.5, 0.5], ["V", "8c", 0.25, 0.25, 0.25], ["O", "24g", 0, 0.1847, 0.3023]], "relaxed_in": "r²SCAN", "starting_structure": "a calculated one from the Materials Project", "slab": {"atoms": 100, "thickness_A": 10.4, "surface_cell": {"a": 10.21, "b": 10.21, "gamma": 60.0}}}, "values": {"mean_surface_energy_J_per_m2": 0.59, "work_function_eV": [5.67, 5.65], "mean_tensile_surface_stress_averaged_over_directions_N_per_m": -0.6, "outer_atoms_move_out_from_slab_middle_A": [{"O": 0.14, "Cu": {"least": -0.47, "greatest": 0.17}}, {"O": {"least": 0.07, "greatest": 0.2}, "Cu": 0.04}], "moment_within_spheres_of_topmost_atoms_μB": [{"Cu": 0.2, "V": 0.04}, {"Cu": 0.35, "V": 0.04}], "their_moment_within_spheres_in_the_crystal_μB": [{"Cu": {"least": 0.13, "greatest": 0.47}, "V": 0.54}, {"Cu": 0.47, "V": 0.54}]}, "ground_state": {"method": "r²SCAN", "program": "dft", "energy_above_hull_meV_per_atom": 76, "magnetic_order": "ferrimagnetic"}, "notes_on_the_results": {"notes": ["Relaxing forms new Cu–O bonds of 1.85 Å in place of severed ones.", "It moves O atoms by up to 2.0 Å, so the values are of a face that has rearranged, and may no longer end as it was cut.", "Relaxed in a learned potential, the crystal itself gains a little by distorting, which may have lowered this surface energy by up to 0.04 J/m².", "The remaining notes are on the crystal's structure and ground state.", "The crystal lies 76 meV per atom above another structure of this formula, one from the Materials Project in space group R-3."]}, "run_times": {"this_property": ["The learned potential PET-OMat, first guess at the structure, which DFT may not use (20 atoms): 9 s on 4 vCPUs (Intel Xeon).", "The learned potential PET-OMat, screening and relaxations of candidate slabs, 4 runs: from 87 s (at most 96 atoms, 1 face) to 5.3 min (at most 140 atoms, 5 faces) on 16 vCPUs, summing to 13 min.", "r²SCAN relaxation in a fixed cell, 5 runs (spin-polarised, cell with vacuum): from 9.9 min (60 atoms, 36 k-points, 10 steps) to 17 min (60 atoms, 36 k-points, 12 steps) on 16 vCPUs, summing to 72 min.", "r²SCAN single point, 3 runs (spin-polarised, cell with vacuum): from 6.4 min (80 atoms, 54 k-points) to 8.8 min (100 atoms, 36 k-points) on 32 vCPUs (AMD EPYC), summing to 22 min.", "r²SCAN single point, 5 runs (spin-polarised): from 2.1 min (20 atoms, 1,053 k-points) to 9.2 min (60 atoms, 81 k-points, cell with vacuum) on 16 vCPUs (AMD EPYC), summing to 29 min.", "Together these used 42 vCPU-hours.", "These runs were for 5 cuts of its faces together."]}}